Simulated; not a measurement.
{"formula": "HgZnSe2", "space_group": "I-42d", "property": "point defect", "of": {"defect": "Zn vacancy"}, "method": {"name": "HSE06 supercell at one k-point, with the atoms held where r²SCAN+rVV10 left them after a search in PBEsol, and corrected for its size", "program": "VASP 6.6.1, with our DFT code for the band gap and the permittivities, and pydefect 0.10.1 for the correction"}, "notes": ["Only the nearest neighbours are listed, so longer bonds may be left out."], "caution": "Some of these results are doubtful; see the notes after them.", "structure": {"cell": {"a": 5.914, "c": 11.631}, "sites": [["Hg", "4a", 0, 0, 0], ["Zn", "4b", 0, 0, 0.5], ["Se", "8d", 0.2815, 0.25, 0.125]], "relaxed_in": "r²SCAN+rVV10", "starting_structure": "a calculated one from the Alexandria database"}, "values": {"host_band_gap_eV": 1.0, "stable_charges": [2, 0, -2], "transition_levels": [{"charges": "+2/0", "above_valence_band_eV": 0.28, "below_conduction_band_eV": 0.72}, {"charges": "0/-2", "above_valence_band_eV": 0.56, "below_conduction_band_eV": 0.44}]}, "ground_state": {"method": "r²SCAN+rVV10", "program": "our DFT code", "energy_above_hull_meV_per_atom": 17, "magnetic_order": "none"}, "notes_on_the_results": {"notes": ["Charges from +4 to −2 were calculated, in a supercell of 48 atoms whose images lie 11.0 Å apart. There, at one mean-value k-point, away from Γ, VASP relaxed 27 defect structures with PBEsol, and then, with r²SCAN+rVV10, the best at each charge that the defect held. A relaxation stops, often at its first step in the second functional, once it is predicted to gain under 4 meV more in the first or 8 meV in the second, and that gain is counted. One that runs out of steps may have up to 50 meV left. The size correction (after Kumagai and Oba) uses a static permittivity of 14.5 to 17.3 by axis, from our DFT code's perturbation theory with r²SCAN. That functional gives this crystal a direct gap of only 0.48 eV, so the permittivity is a rough one, from a coarse k-mesh that avoids the points of high symmetry.", "VASP then ran HSE06 on five of the defect's structures and on the perfect cell, with the atoms held. Those are the states that were stable in r²SCAN or might become so, and the hybrid hasn't tested any other charge. The valence-band top is the perfect cell's highest level, moved by r²SCAN's step from its k-point to the true top, and the gap of 1.0 eV is HSE06's by our DFT code. These values leave out spin–orbit coupling, which narrows the ground state's gap by 0.08 eV.", "As the Fermi level rises through the gap, the defect's charge goes from +2 to 0, then −2. (+2/0) lies 0.28 eV above the valence-band top and 0.72 eV below the conduction-band bottom. It takes more than one electron at once (negative U), and there the charge +1 lies 0.36 eV higher. (0/−2) lies 0.56 eV above the valence-band top and 0.44 eV below the conduction-band bottom. It takes more than one electron at once (negative U), and there the charge −1 lies 0.48 eV higher by a hydrogen-like estimate.", "Counting from the valence-band top, the study from r²SCAN+rVV10's energies, in the same gap, has (+2/0) at 0.13 eV; (0/−2) at 0.40 eV.", "At a charge of −2, its 4 nearest Se (at first 2.44 Å away) move about 0.2 Å inwards. At a charge of 0, its 4 nearest Se (at first 2.44 Å away) move by 0.2 to 0.5 Å inwards, and two Se have formed a bond of 2.41 Å. At a charge of +2, one Se atom nearby moves 1.9 Å towards the site, and then has 2 Se at 2.40 Å.", "At a charge of 0 or above, the vacancy's holes can bond the anions around it in many ways. So further starting structures brought those anions together, or moved one towards the empty site. The most promising new structures, if any, were also relaxed in r²SCAN+rVV10, and count where it finds them clearly lower. A still lower one isn't ruled out. That near the valence-band top, and at so high a charge, (+2/0) may not lie in the gap at all, given the error of the correction for the cell's size.", "The remaining notes are on the crystal's structure and ground state.", "Only estimates put some other structures of this formula higher, so one may still be lower. They rest partly on a stored DFT result in our DFT code's r²SCAN, shifted by a fit to the scale of our DFT code's r²SCAN+rVV10, and partly on a structure that a learned potential relaxed, and DFT didn't.", "In r²SCAN+rVV10, a gap as narrow as this crystal's is often half the real one, or less."], "on_the_method": {"known_error": "This sort of defect wasn't checked systematically, but donors' levels deeper than 0.1 eV were 0.3 eV from measured ones on average, and anion vacancies' 0.5 eV."}}, "run_times": {"this_property": ["Our DFT code, r²SCAN single point, 2 runs (8 atoms): 8 s (75 k-points) and 15 s (200 k-points) on 4 vCPUs (AMD EPYC).", "Our DFT code, r²SCAN single point with band energies, 2 runs (8 atoms, 147 k-points): 8 s (bands at 3 k-points) and 23 s (bands at 70 k-points) on 4 vCPUs (AMD EPYC).", "Our DFT code, HSE06 single point (8 atoms, 75 k-points): 44 s on 16 vCPUs (Intel Xeon).", "Our DFT code, r²SCAN single point with band energies (8 atoms, 5×5×5 k-mesh, bands at 4 k-points): 14 s on 4 vCPUs (Intel Xeon).", "Our DFT code, r²SCAN DFPT permittivity and Born charges with their ground state (8 atoms, 75 k-points): 23 min on 4 vCPUs (Intel Xeon).", "Our DFT code, r²SCAN DFPT Γ-point phonons with their ground state (8 atoms, 75 k-points): 12 min on 16 vCPUs (Intel Xeon).", "pydefect, finite-size charge corrections, 31 runs: 2 to 4 s each on 4 vCPUs, summing to 75 s.", "Its runs, timed or not, include those on the perfect crystal, and the semilocal search for the defect's structures."]}}